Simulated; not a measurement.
{"formula": "InAs3", "space_group": "R-3m", "property": "Bader charges", "method": {"name": "r²SCAN, with Bader's analysis of the density", "program": "our DFT code", "known_error": "In our tests on over 100 crystals, our DFT code's and VASP's mean charges of an element differed by 0.01 e in the median, and by about 0.3 e at most, in perchlorates, where our DFT code's match a calculation with all the electrons."}, "notes": ["A Bader charge is not an oxidation state: in a salt it's usually smaller, and in an alloy it also counts how the atoms share the space.", "Our own script averages the atoms' charges, and gives any maximum of the density on a bond between two like atoms of a non-metal or metalloid to those atoms.", "Electrons between the atoms, as in an electride, count as an atom's unless the density has a maximum there."], "values": {"mean_charges_e": {"In": 0.81, "As": -0.27}, "mean_basin_volumes_Å3": {"In": 21.2, "As": 24.2}}, "structure": {"cell": {"a": 7.888, "c": 10.464}, "sites": [["In", "6c", 0, 0, 0.2273], ["As", "18h", 0.1532, 0.8468, 0.5601]], "relaxed_in": "r²SCAN", "starting_structure": "a calculated one from the Alexandria database"}, "ground_state": {"method": "r²SCAN", "program": "our DFT code", "energy_above_hull_meV_per_atom": 74, "magnetic_order": "none"}, "run_times": {"this_property": ["Our DFT code, r²SCAN single point with Bader charges (8 atoms, 500 k-points): 18 s on 4 vCPUs (AMD EPYC)."]}}